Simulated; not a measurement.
{"material": "amorphous SiO₂/largely crystalline HfO₂ with an oxide layer of 50% Eu and 50% Rb", "family": "dipole layers between amorphous silica and largely crystalline hafnia", "design": {"dopant": "Eu", "codopant": "Rb", "share": 50}, "added_cations_1e14_per_cm2": {"Eu": 3.63, "Rb": 3.63}, "method": "Learned potentials made this structure. NEP89 quenched the two films, and PET-MAD relaxed them, and then, with every mass set to 25 u, melted the middle of the stack at 5000 K, held it at 3200 K for 4.5 ps, cooled it to 1400 K in 9 ps and then to 100 K, and relaxed it. r²SCAN in VASP at 420 eV (PAW, Γ point, dipole correction) then relaxed it for up to 12 steps, towards 0.12 eV/Å. Atoms tagged 0 stayed where the potentials put them, and those tagged 2 moved as one body. A threshold shift is the vacuum step of a blank, which is the same stack with a layer of HfO₂, less this stack's. The learned potential is poor for open 4f shells, so it melted Y in place of Eu, and only the DFT relaxation tells the two apart. There Eu is trivalent, with its 4f electrons held in the core, so their levels are left out of the gap. Our DFT code has no PAW file of Eu, Gd or Yb with 4f in the core, so VASP calculated these cells. The undoped ones are our DFT code's.", "check_against_measurements": "This method missed its check: for six elements, differences between mean shifts were 0.32 V off, where 0.25 was allowed and predicting no change gives 0.44. That supports a large change's direction, and not its size. The other quantities are unchecked. No measured shift was compared for Eu. No measured shift was compared for Rb.", "limits": "There is no silicon channel, gate metal or fixed charge, and the layer was put at the interface by hand. The potentials have no explicit long-range electrostatics. PET-MAD's energies favour large dipoles more than r²SCAN's do, so it probably exaggerates differences between layers. The slab's free faces can set its gap. The melt's height is fixed by an assumed volume for each oxide, which the added thickness mostly repeats.", "note": "This is one small glass. Its step scatters from glass to glass by 0.6 to 1.2 V, depending on the layer, so only the mean of many is a prediction. A state's shares are of its weight inside VASP's PAW spheres, and another division would give other shares.", "zero_of_the_shifts": "The blank only adds HfO₂ to HfO₂, which should shift nothing, yet its vacuum step lies 0.26 ± 0.05 V from that of the stack with no layer, for an unknown cause. So the zero of these shifts is unsure by about that much, and those from the blank were mostly more negative than the measured ones.", "threshold_shift_of_all_cells_V": {"mean": -1.35, "standard_error": 0.097, "cells": 124, "mean_from_the_stack_with_no_layer": -1.085}, "r2SCAN": {"vacuum_step_hafnia_less_silica_eV": -1.778, "slab_gap_eV": 3.408, "highest_filled_state_shares": {"Si": 0.02, "O": 0.97, "Hf": 0.0, "Rb": 0.0, "Eu": 0.01}, "lowest_empty_state_shares": {"Si": 0.0, "O": 0.14, "Hf": 0.86, "Rb": 0.0, "Eu": 0.0}, "threshold_shift_V": 0.382, "largest_force_left_eV_per_angstrom": 0.121, "dopants": {"Eu": {"effective_coordination_number": 4.73, "oxygen_bond_angstrom": 2.252, "share_of_its_oxygens_on_Si": 0.4, "share_of_its_oxygens_on_Hf": 0.65}, "Rb": {"effective_coordination_number": 5.44, "oxygen_bond_angstrom": 2.958, "share_of_its_oxygens_on_Si": 0.68, "share_of_its_oxygens_on_Hf": 0.37}}, "Si_O_Si_bridges": 43, "oxygens_on_one_Si": 10, "O_O_bonds": 0}, "structure_from_the_learned_potentials": {"cell_angstrom": [10.5, 10.5, 29.0], "elements": "Si O O Si O O O O O O O O O O Si O O O O Si O Si O Si O O O Si O O Si O Si Si O O O O O Si O O Si Si Si Si Si O O O O O O Si Si O O O Si Si Si Si O O O O O O Si Si O O O O Hf O O Hf Hf O O Hf O O O O O Hf Hf O O Hf Hf O O Hf O O O O O Hf O O O Hf Hf Hf O O Hf O O O Hf O O O O O O O O Hf O Hf Hf Hf Hf O O O O O O O O Hf Hf Hf Hf O O O O O O Rb O O Rb Eu O Rb O Eu Eu Eu O Rb", "tags": "1001111100110100100000001010110110011001000101000001100100111100111110012212212222211111122211212111212122211212122211221122112121112212122211111111111111111111", "positions_angstrom": [[5.803, 4.989, 9.64], [6.033, 1.217, 6.126], [3.886, 8.082, 8.442], [3.153, 3.552, 10.658], [1.298, 0.996, 11.806], [0.65, 6.415, 11.764], [10.259, 0.351, 9.672], [6.84, 3.787, 9.352], [4.447, 2.524, 7.853], [1.002, 2.716, 5.089], [3.002, 2.95, 12.174], [7.618, 1.828, 10.84], [8.086, 0.843, 7.812], [1.667, 7.463, 9.625], [3.244, 1.565, 8.382], [6.092, 9.52, 7.658], [2.119, 4.79, 10.497], [9.304, 9.105, 7.861], [6.905, 5.936, 5.855], [1.547, 9.244, 5.693], [5.449, 5.414, 8.105], [9.769, 4.477, 8.322], [0.288, 3.91, 7.222], [2.596, 6.413, 5.816], [6.524, 10.362, 12.254], [10.462, 9.365, 5.414], [7.954, 9.855, 10.047], [6.982, 0.121, 6.828], [9.058, 7.741, 12.759], [4.558, 4.218, 10.38], [2.14, 1.703, 5.704], [6.35, 6.056, 10.697], [6.042, 8.452, 16.276], [4.805, 9.402, 8.629], [7.857, 9.764, 5.76], [9.276, 3.203, 9.186], [4.659, 8.445, 12.702], [8.753, 5.523, 7.632], [1.642, 5.239, 5.218], [2.723, 1.352, 12.582], [5.622, 3.816, 5.953], [9.032, 7.354, 5.797], [8.516, 5.862, 6.068], [7.772, 0.314, 11.356], [4.952, 2.414, 6.302], [0.11, 0.051, 11.261], [9.152, 8.893, 6.226], [4.192, 6.049, 5.796], [2.104, 0.169, 5.152], [2.278, 7.878, 5.111], [9.487, 4.816, 5.207], [2.8, 2.23, 9.774], [0.535, 9.024, 11.498], [5.515, 5.344, 6.469], [2.284, 7.912, 8.193], [5.157, 9.537, 10.198], [2.138, 6.531, 7.371], [2.01, 1.713, 7.34], [8.93, 10.339, 8.836], [0.166, 7.8, 12.501], [1.137, 6.06, 10.255], [8.042, 3.273, 10.261], [3.814, 0.082, 8.22], [1.738, 9.137, 7.296], [10.439, 5.493, 9.391], [9.233, 0.33, 12.136], [0.825, 7.918, 13.949], [3.938, 0.442, 12.061], [5.021, 9.694, 11.837], [0.465, 4.179, 5.632], [3.65, 2.209, 5.354], [7.344, 8.511, 15.374], [7.242, 10.11, 23.844], [1.994, 3.099, 23.862], [7.361, 8.165, 19.716], [1.995, 10.104, 23.85], [4.438, 6.596, 23.911], [2.423, 8.42, 19.791], [5.867, 3.099, 22.37], [9.682, 3.103, 23.908], [7.242, 3.107, 23.838], [0.622, 10.105, 22.378], [9.684, 6.606, 23.902], [0.846, 3.032, 20.246], [10.178, 9.941, 16.286], [3.758, 8.55, 18.249], [0.999, 3.926, 15.326], [4.672, 3.145, 18.157], [7.15, 4.831, 19.793], [1.994, 6.606, 23.86], [4.438, 3.094, 23.906], [0.624, 3.106, 22.387], [2.163, 4.837, 19.696], [8.508, 3.311, 19.817], [10.007, 4.854, 22.092], [4.849, 10.242, 18.412], [2.031, 8.352, 21.898], [9.006, 1.03, 18.797], [8.472, 6.323, 19.422], [3.275, 4.748, 17.977], [7.279, 8.354, 21.893], [10.229, 6.848, 18.581], [10.005, 8.355, 22.086], [0.812, 6.636, 20.274], [2.034, 4.857, 21.905], [8.537, 8.354, 23.475], [3.286, 1.347, 23.483], [7.327, 1.526, 19.777], [3.268, 6.556, 19.872], [7.28, 4.862, 21.889], [2.291, 1.355, 19.766], [4.437, 10.097, 23.908], [9.003, 3.434, 16.941], [9.684, 10.104, 23.901], [8.534, 1.354, 23.472], [7.277, 1.355, 21.886], [8.737, 5.153, 14.223], [6.065, 6.616, 20.223], [10.006, 1.358, 22.088], [4.751, 1.348, 22.087], [9.111, 8.698, 18.922], [4.351, 2.999, 16.233], [4.756, 4.85, 22.095], [3.286, 8.346, 23.484], [6.398, 10.064, 20.049], [9.816, 4.793, 15.792], [8.534, 4.854, 23.475], [10.393, 10.133, 18.192], [5.868, 10.1, 22.376], [6.032, 3.098, 20.283], [3.53, 10.219, 20.1], [0.466, 4.852, 18.366], [2.03, 1.359, 21.898], [4.754, 8.348, 22.093], [6.037, 4.702, 18.158], [7.244, 6.606, 23.854], [0.933, 10.184, 20.139], [0.625, 6.605, 22.383], [5.873, 6.6, 22.381], [3.289, 4.848, 23.488], [10.038, 2.95, 18.581], [5.316, 9.914, 16.43], [6.426, 8.22, 17.951], [8.426, 4.248, 11.467], [3.499, 1.214, 18.009], [9.847, 6.661, 16.577], [0.98, 1.54, 18.007], [2.899, 9.158, 15.192], [1.092, 8.36, 18.227], [3.36, 3.093, 19.839], [6.784, 1.528, 15.309], [4.64, 6.504, 18.083], [5.014, 7.237, 16.008], [0.165, 3.479, 12.651], [6.098, 1.512, 18.226], [9.44, 8.295, 15.129], [7.766, 6.032, 12.379], [2.35, 2.377, 16.024], [2.479, 1.302, 14.164], [3.604, 6.126, 13.601]]}, "structure_after_r2SCAN": {"cell_angstrom": [10.5, 10.5, 29.0], "elements": "Si O O Si O O O O O O O O O O Si O O O O Si O Si O Si O O O Si O O Si O Si Si O O O O O Si O O Si Si Si Si Si O O O O O O Si Si O O O Si Si Si Si O O O O O O Si Si O O O O Hf O O Hf Hf O O Hf O O O O O Hf Hf O O Hf Hf O O Hf O O O O O Hf O O O Hf Hf Hf O O Hf O O O Hf O O O O O O O O Hf O Hf Hf Hf Hf O O O O O O O O Hf Hf Hf Hf O O O O O O Rb O O Rb Eu O Rb O Eu Eu Eu O Rb", "tags": "1001111100110100100000001010110110011001000101000001100100111100111110012212212222211111122211212111212122211212122211221122112121112212122211111111111111111111", "positions_angstrom": [[5.758, 4.979, 9.615], [6.033, 1.217, 6.126], [3.886, 8.082, 8.442], [3.135, 3.547, 10.67], [1.281, 1.047, 11.759], [0.581, 6.461, 11.744], [10.247, 0.384, 9.653], [6.803, 3.779, 9.344], [4.447, 2.524, 7.853], [1.002, 2.716, 5.089], [3.047, 2.92, 12.177], [7.632, 1.884, 10.877], [8.086, 0.843, 7.812], [1.68, 7.465, 9.631], [3.244, 1.565, 8.382], [6.092, 9.52, 7.658], [2.104, 4.801, 10.579], [9.304, 9.105, 7.861], [6.905, 5.936, 5.855], [1.547, 9.244, 5.693], [5.449, 5.414, 8.105], [9.769, 4.477, 8.322], [0.288, 3.91, 7.222], [2.596, 6.413, 5.816], [6.504, 10.437, 12.247], [10.462, 9.365, 5.414], [7.942, 9.895, 10.047], [6.982, 0.121, 6.828], [8.945, 7.897, 12.567], [4.537, 4.2, 10.368], [2.14, 1.703, 5.704], [6.233, 6.137, 10.586], [5.695, 8.787, 16.148], [4.805, 9.402, 8.629], [7.857, 9.764, 5.76], [9.261, 3.25, 9.243], [4.858, 8.346, 12.648], [8.753, 5.523, 7.632], [1.642, 5.239, 5.218], [2.686, 1.344, 12.58], [5.622, 3.816, 5.953], [9.032, 7.354, 5.797], [8.516, 5.862, 6.068], [7.767, 0.357, 11.354], [4.952, 2.414, 6.302], [0.102, 0.087, 11.235], [9.152, 8.893, 6.226], [4.192, 6.049, 5.796], [2.104, 0.169, 5.152], [2.278, 7.878, 5.111], [9.487, 4.816, 5.207], [2.781, 2.24, 9.766], [0.556, 9.066, 11.461], [5.515, 5.344, 6.469], [2.284, 7.912, 8.193], [5.135, 9.58, 10.201], [2.138, 6.531, 7.371], [2.01, 1.713, 7.34], [8.926, 10.346, 8.83], [0.066, 7.855, 12.433], [1.132, 6.072, 10.263], [8.004, 3.34, 10.293], [3.814, 0.082, 8.22], [1.738, 9.137, 7.296], [10.473, 5.495, 9.362], [9.233, 0.345, 12.134], [0.637, 7.966, 13.92], [3.87, 0.331, 12.169], [5.046, 9.681, 11.843], [0.465, 4.179, 5.632], [3.65, 2.209, 5.354], [7.027, 8.842, 15.296], [6.841, 10.409, 23.693], [1.593, 3.398, 23.71], [6.972, 8.463, 19.584], [1.593, 10.402, 23.698], [4.036, 6.895, 23.759], [2.029, 8.733, 19.654], [5.465, 3.398, 22.219], [9.28, 3.402, 23.756], [6.84, 3.405, 23.686], [0.22, 10.403, 22.226], [9.282, 6.905, 23.75], [0.442, 3.34, 20.109], [9.86, 10.255, 16.181], [3.345, 8.88, 18.113], [0.869, 4.278, 15.153], [4.315, 3.425, 18.071], [6.762, 5.137, 19.66], [1.593, 6.905, 23.709], [4.036, 3.393, 23.754], [0.222, 3.404, 22.235], [1.747, 5.119, 19.555], [8.092, 3.621, 19.578], [9.606, 5.152, 21.941], [4.492, 10.53, 18.295], [1.629, 8.65, 21.747], [8.632, 1.319, 18.696], [8.045, 6.632, 19.244], [2.877, 4.982, 17.865], [6.877, 8.652, 21.742], [9.822, 7.158, 18.459], [9.604, 8.654, 21.935], [0.382, 6.901, 20.143], [1.632, 5.155, 21.754], [8.135, 8.653, 23.324], [2.885, 1.645, 23.332], [6.952, 1.83, 19.643], [2.821, 6.855, 19.718], [6.879, 5.16, 21.738], [1.923, 1.652, 19.65], [4.036, 10.395, 23.757], [8.843, 3.612, 16.696], [9.282, 10.403, 23.75], [8.132, 1.653, 23.321], [6.876, 1.653, 21.735], [8.572, 5.409, 14.199], [5.665, 6.918, 20.081], [9.604, 1.656, 21.937], [4.349, 1.646, 21.935], [8.719, 8.997, 18.81], [4.092, 3.29, 16.141], [4.354, 5.149, 21.944], [2.885, 8.645, 23.332], [6.004, 10.365, 19.927], [9.688, 5.083, 15.714], [8.132, 5.152, 23.324], [10.007, 10.422, 18.089], [5.466, 10.399, 22.224], [5.642, 3.398, 20.144], [3.151, 10.517, 19.974], [0.07, 5.139, 18.205], [1.629, 1.658, 21.747], [4.353, 8.646, 21.941], [5.678, 4.969, 18.03], [6.842, 6.904, 23.703], [0.549, 10.474, 20.018], [0.223, 6.903, 22.232], [5.471, 6.899, 22.229], [2.888, 5.146, 23.337], [9.67, 3.205, 18.436], [4.949, 10.24, 16.307], [6.031, 8.587, 17.842], [8.281, 4.37, 11.487], [3.158, 1.532, 17.922], [9.524, 6.968, 16.483], [0.62, 1.789, 17.933], [2.511, 9.313, 15.259], [0.694, 8.659, 18.121], [2.96, 3.389, 19.745], [6.527, 1.88, 15.27], [4.258, 6.788, 17.94], [4.685, 7.56, 15.87], [0.068, 3.562, 12.586], [5.737, 1.794, 18.112], [9.15, 8.584, 14.967], [7.505, 6.234, 12.357], [2.075, 2.601, 15.922], [2.325, 1.361, 14.142], [3.329, 6.284, 13.548]]}, "run_times": ["melt and quench of 2 cells with the learned potential PET-MAD, 64 runs (160 atoms): 1,997 to 6,272 s each on 4 vCPUs (AMD EPYC, Intel Xeon).", "r²SCAN relaxation in VASP, 124 runs (160 atoms): 859 to 5,820 s each on 16 vCPUs (AMD EPYC, Intel Xeon).", "HSE06 single point in VASP, 4 runs (160 atoms): 1,174 to 1,704 s each on 16 vCPUs (AMD EPYC).", "r²SCAN relaxation in VASP, with no result as it passed its time limit: 24,004 s on 16 vCPUs (AMD EPYC)."]}